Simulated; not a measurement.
{"formula": "Hf2Co2Al", "space_group": "Immm", "property": "altermagnetism and spin splitting", "method": {"name": "r²SCAN", "program": "dft", "known_error": "Its classing of a given order agreed with a second analysis for all 137 antiferromagnets in our tests, so it is as sure as the calculated order and structure."}, "notes": ["The values leave out spin–orbit coupling.", "The remaining notes are on the crystal's structure and ground state.", "r²SCAN puts the magnetic metals Cr, Fe and Co too low in energy beside many of their compounds, so one that has been made can seem unstable, most of all where that element is among its competing phases."], "caution": "The crystal's structure or ground state is in some doubt; see the notes after the results.", "values": {"is_altermagnet": false, "largest_spin_moment_within_a_sphere_μB": 0.36}, "structure": {"cell": {"a": 4, "b": 5.192, "c": 7.449}, "sites": [["Hf", "4i", 0, 0, 0.2971], ["Co", "4g", 0, 0.2697, 0], ["Al", "2b", 0, 0.5, 0.5]], "relaxed_in": "r²SCAN", "starting_structure": "a calculated one from the Alexandria database"}, "ground_state": {"method": "r²SCAN", "program": "dft", "energy_above_hull_meV_per_atom": 83, "magnetic_order": "antiferromagnetic", "kind_of_order_is_decided_in_this_method": false}, "notes_on_the_results": {"notes": ["In the calculated order, spins are opposed in all of the Co–Co pairs at 2.39 Å and in all at 2.80 Å. The real crystal's pattern can be another.", "It isn't an altermagnet, since an inversion takes one spin's atoms to the other's, which makes the two spins' bands the same at every k-point. None of the orders that were searched is one.", "The remaining notes are on the crystal's structure and ground state.", "The magnetic order is undecided, since the lowest states are too close to rank with confidence. DFT often gives a metal weak moments that the real one lacks, so this one's may not be real."]}}